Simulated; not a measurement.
{"formula": "PdV4Se8", "space_group": "F-43m", "property": "Bader charges", "method": {"name": "r²SCAN, with Bader's analysis of the density", "program": "our DFT code", "known_error": "In our tests on over 100 crystals, our DFT code's and VASP's mean charges of an element differed by 0.01 e in the median, and by about 0.3 e at most, in perchlorates, where our DFT code's match a calculation with all the electrons."}, "notes": ["Sites are numbered by element in the order of the structure's list, and are given only where an element's atoms differ by 0.05 e or more.", "A Bader charge is not an oxidation state: in a salt it's usually smaller, and in an alloy it also counts how the atoms share the space.", "Our own script averages the atoms' charges, and gives any maximum of the density on a bond between two like atoms of a non-metal or metalloid to those atoms.", "Electrons between the atoms, as in an electride, count as an atom's unless the density has a maximum there.", "The remaining notes are on the crystal's structure and ground state.", "Without a U, r²SCAN can turn an insulating sulfide or selenide with moments into a metal, as r²SCAN did GaV₄S₈ in our tests, though most such metals had no gap in HSE06 either.", "r²SCAN can give a metal moments that are too large, or that the real one lacks, and can choose the wrong order."], "values": {"mean_charges_e": {"Pd": 0.18, "V": 1.38, "Se": -0.71}, "charges_of_unlike_sites_e": {"Se1": -0.64, "Se2": -0.78}, "mean_basin_volumes_Å3": {"Pd": 21.1, "V": 10.2, "Se": 26.1}}, "structure": {"cell": {"a": 10.269}, "sites": [["Pd", "4a", 0, 0, 0], ["V", "16e", 0.3905, 0.3905, 0.3905], ["Se", "16e", 0.1381, 0.1381, 0.1381], ["Se", "16e", 0.6281, 0.6281, 0.6281]], "relaxed_in": "r²SCAN", "starting_structure": "a calculated one from the Alexandria database"}, "ground_state": {"method": "r²SCAN", "program": "our DFT code", "energy_above_hull_meV_per_atom": 60, "magnetic_order": "ferromagnetic"}, "run_times": {"this_property": ["Our DFT code, r²SCAN single point with Bader charges (13 atoms, 8×8×8 k-mesh, spin-polarised): 50 s on 16 vCPUs (Intel Xeon)."]}}